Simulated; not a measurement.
{"title": "Selective deposition: MoCl₅ [molybdenum pentachloride] on a layer of the inhibitor CF₃C₂H₄SH [3,3,3-trifluoropropanethiol] on amorphous Si₃N₄ with 4.3 NH₂ and 4.3 NH per nm²", "layer": {"each_molecule_binds_by": "CF₃C₂H₄SH + NH₂* → C₃H₄SF₃* + NH₃", "molecules_in_the_full_cell": 4, "molecules_per_nm2": 3.4, "note": "The layer is taken as given here, whether or not it would form and last at a process's temperature."}, "notation": "A star marks what is bound to the surface, and an inhibitor's group is written as its formula in square brackets.", "series": [{"series": "Selective deposition: MoCl₅ [molybdenum pentachloride] on a layer of CF₃C₂H₄SH [3,3,3-trifluoropropanethiol] on each surface", "what_changes": "the surface"}, {"series": "Selective deposition: each precursor on a layer of CF₃C₂H₄SH [3,3,3-trifluoropropanethiol] on amorphous Si₃N₄ with 4.3 NH₂ and 4.3 NH per nm²", "what_changes": "the precursor"}, {"series": "Selective deposition: MoCl₅ [molybdenum pentachloride] on a layer of each inhibitor on amorphous Si₃N₄ with 4.3 NH₂ and 4.3 NH per nm²", "what_changes": "the inhibitor"}], "method": {"slab": "The slab was cut from a glass that learned NEP potentials quenched from the melt, and that r²SCAN+rVV10 relaxed to zero stress. Its lower part is held, and the cut bonds there are capped with H. The learned PET-MAD-S 1.6 annealed both the glass and the slab's top, and r²SCAN+rVV10 then chose among several forms. Learned potentials proposed the layer's packing. For this record DFT relaxed all but the 39 held atoms of the slab's 137 (Si₃₁C₁₂H₃₆N₄₂S₄F₁₂), in a periodic cell of 10.73 by 10.87 Å at 87° (1.16 nm²) that is 27.5 Å high. Those atoms and that height are the full layer's.", "dft": "Plane-wave PAW DFT, with a cutoff of 570 eV (around which the plane waves fade out), the Γ point alone, Gaussian smearing of 0.01 eV and a dipole correction. Each gas is one molecule in a box, at the same cutoff. Structures were converged on r²SCAN+rVV10's own forces, to 0.05 eV/Å, or at worst 0.1, unless a doubt says otherwise, by our optimiser, in which a learned potential only chooses the next point. Each energy is then a single point with a search for lower electronic states, magnetic ones included. The values in HSE06-D3(BJ), optB88-vdW and rev-vdW-DF2 are such single points on r²SCAN+rVV10's structures, and not those methods' own minima or saddles.", "search": "The structures were proposed by the potential PET-MAD (PET-MAD-S 1.6, learned from r²SCAN without spin), with D3(BJ) added. For binding, the whole precursor was dropped on the layer from up to 32 starts, and the lowest were briefly annealed with the layer. A reaction's own start counts as bound too, unless the potential's way in to it has a hump that would hinder it. A lower start behind such a hump is noted, or listed as a reaction if it binds by over 1.8 eV. Each search's energies count from the lowest, in DFT, of a few forms of the layer alone, among them any lower one that it had itself made. These reactions were searched, unless a note says otherwise: the sort that is fastest on the clean face and up to two others, at the roomiest places that the layer leaves, and the likeliest of a few sorts of attack on the inhibitor. For each, the precursor was lowered into the layer from up to 32 starts, held with its bonds half made, and annealed. The lowest structures were climbed to saddles, or scanned along those bonds. Where the top was low, the precursor was also drawn back out by stages, to look for a higher point on its way in. DFT then converged the best path's top and its products, but didn't follow the path between them. A saddle has a negative curvature in DFT along the reacting bonds, and may have soft unstable motions besides. Where none was reached, the top is a structure that springs held, without the springs' energy, which can lie above or below the true saddle. Where the way in has a top too, the values are for the one whose free energy at 500 K is estimated to be higher, and each rate takes whichever is higher by its own method and temperature. A second learned potential also annealed some of the best structures, and its structure is used where DFT found that clearly lower. Where that had lowered a saddle much, its products were also relaxed from there, and are given if they're clearly lower. A lower pose or path, or another reaction altogether, may exist.", "states": "All of these are r²SCAN+rVV10's, unless a key names another method. An atom's number is its place in the cell, and a bonded neighbour is any atom within about 1.3 times the sum of the covalent radii, which at a saddle can be a mere contact. Energies count from the surface before the step, with any arriving gas far away. Atoms' moments are Hirshfeld's. A slab's gap and edges are those of the whole thin slab at its k-points, surface states and underside included, so they aren't the material's own. The dipole is the whole cell's, and is positive where its positive end is on top. The room above a site is the mean distance to the inhibitors' nearest heavy atom from points 1.5, 3 and 4.5 Å above it, each counted up to 6 Å. Positions are those of the precursor and the atoms that hold it, with the vacuum along +z.", "rates": "Rates are by transition-state theory, from each named method's energies on r²SCAN+rVV10's structures, with a value for each temperature. The spread is the range of the methods' logarithms. rev-vdW-DF2 and optB88-vdW are close kin, so their agreement shows little. Gases are ideal, with their translation, rigid rotation, symmetry number and spin. Calculated vibrations are r²SCAN+rVV10's harmonic ones, of the whole molecule and of the surface's light atoms that it engages. A small imaginary one counts as real, and any under 50 cm⁻¹ is raised to that. Vibrations from the clean face are r²SCAN+rVV10's harmonic ones for the same sort of state without the inhibitor, so they leave out any entropy that crowding takes. Estimated vibrations come from a rule of ours, which turns a gas's rigid motions into soft vibrations and is fitted to calculated ones, so their prefactors are only typical ones. On 919 calculated states, most of them outside that fit, it misses the free energy's thermal part by 12% on average (about 13-fold in a rate at 280 °C), and by far more with bulky ligands, so it's shifted to match a like calculated state where there is one. Every site is taken to cover 0.2 nm², to match the calculated one, to ignore its neighbours and to trap each molecule that strikes it while it's empty. Desorption follows from that by detailed balance. “At once” marks a constant over kT/h, about 10¹³ s⁻¹, where this theory fails and no spread is given. A reaction's rate is how fast an unreacted site is converted for good, if that were its only reaction. A product can fall back until its by-product leaves, or until a further step uses it up, which is assumed to take a second. Only the time that a site spends unreacted is counted, so a rate can exceed that step's. The rate includes the wait for a molecule, so it can't exceed the collisions, and methods that all reach that limit may still differ on the barrier. Tunnelling, other conformers and a weakly bound molecule's free gliding are left out, so the spread isn't the whole error. These are single steps on an ideal face, and not rates of growth."}, "known_errors": ["This method's transition states missed our check against measurements: r²SCAN+rVV10 put 18 of 19, mostly of small molecules on silicon and metals, lower against the gas than experiments do, and was off by 0.38 eV on average (76% of their mean size, or 3.7 decades in a rate at 250 °C), and rev-vdW-DF2 by 0.30 eV (59%). A second check judged r²SCAN+rVV10's mean errors by pass marks that we fixed beforehand. Its measurements are mostly of small molecules, and its desorptions mostly of weakly bound ones, near 200 K. The 55 free-energy barriers to desorption from metals were 22% off, mostly too high, which passes, but is no better than guessing one value for all (rev-vdW-DF2 was 30% off, mostly too low, and misses). Without Au and Ag r²SCAN+rVV10's error is 32%, which would miss. The 31 on bare oxides and graphite were 18% off, which passes (rev-vdW-DF2 was 29% off, and misses). The 20 prefactors of desorption were 1.5 decades off, mostly too high, which only just passes, but is no better than guessing one value for all. The 16 free-energy barriers to a first reaction on metals were 26% off, mostly too low, which misses (rev-vdW-DF2 was 26% off, mostly too low, and misses). The 14 free-energy barriers to a layer's decomposition on metals were 51% off, mostly too high, which misses, and is no better than guessing one value for all (rev-vdW-DF2 was 50% off, and misses). The worst was four times too high, in a perfect layer that left its fragments no free site, and 3 more layers gave no value. The 10 chances that a precursor reacts at a collision were 4.2 decades off, too high in 8, which misses, and is no better than guessing one value for all (rev-vdW-DF2 was 4.0 decades off, too high in 8, and misses). About half of those references are our estimates from the dose that saturates a face, whereas the calculation is for its best site. The 12 chances that H₂ or CH₄ reacts at a collision with a metal were 1.6 decades off, too high in 12, which passes (rev-vdW-DF2 was 1.0 decades off, too high in 10, and passes). The 43 full layers' densities were 27% off, which misses. On metals the outcome was right for 42 of 43 molecules that react on heating, and 18 of 27 that leave whole, which misses. Another 5 of its slowest cases hadn't ended. No rate was checked for a precursor of Mo, Ru or Hf, on a native oxide, or for any precursor on a layer.", "The layer is one packing in a small periodic cell, on an ideal slab, and a missing molecule repeats in every cell. A real layer has a range of gaps, and boundaries and dirt, and can spread aside to make room. A co-reactant can also change it, as by hydrolysing a silane's remaining ligands. So these numbers don't say whether a real film grows. No barrier in a layer has been checked against a measurement.", "Forty cases on layers were searched again, from another seed and with twice the effort. In r²SCAN+rVV10, 76 bound states moved by 0.06 eV on average (5% of the binding), and three were lower by 0.2 to 0.9 eV. 126 reactions' tops moved by 0.15 eV (13% of their mean distance from the gas's level): 12 were lower by 0.2 to 1.3 eV, and 14 higher by 0.2 to 1.0. So the fastest rate at 250 °C moved over a hundredfold on 17 of 75 faces. Both searches share their potentials and their rules for sites, and can miss the same path.", "Outside the rates, energies are electronic ones, extrapolated to no smearing, with no zero-point, thermal or entropy terms and no spin–orbit coupling. They hold for this slab and coverage, and the slab's size wasn't varied for this case.", "These are calculated steps on ideal slabs, and no forecast of whether or where a film grows, even where the methods agree. A rule that we built on such steps called 22 of 50 published cases of selective deposition rightly (44%), where always saying “no selectivity” gets 25.", "The Si₃N₄ slab isn't in its lowest form. The values here count from the slab as it was prepared, unless they say otherwise."], "doubts": ["This is one patch of 1.2 nm² of one glass, whose sites differ from each other and from other patches'. Its top has tetrahedra that share an edge, which may be unusually reactive."], "on_the_full_layer": {"the_layer_alone": {"room_above_the_roomiest_site_Å": 2.6, "gap_eV": {"r²SCAN+rVV10": 3.86, "HSE06-D3(BJ)": 4.71}, "band_edges_from_the_vacuum_eV": {"r²SCAN+rVV10": {"highest_filled": -6.15, "lowest_empty": -2.29}, "HSE06-D3(BJ)": {"highest_filled": -6.74, "lowest_empty": -2.03}}, "dipole_e_Å": -0.63}, "binding": {"value": {"quantity": "adsorption energy of the whole precursor, which is negative where it binds", "eV": {"r²SCAN+rVV10": -0.67, "HSE06-D3(BJ)": -0.59, "optB88-vdW": -0.79, "rev-vdW-DF2": -0.52}, "agreement": "The slab's 4 methods with dispersion agree on the sign, and span 0.27 eV, or 40% of r²SCAN+rVV10's value."}, "held_by": "no bond or hydrogen bond, going by distances", "shortest_distances_Å": {"its Mo to an inhibitor's F": 3.01}, "height_of_its_Mo_above_the_undisturbed_layer's_highest_heavy_atom_Å": 0.5, "bader_charge_of_the_bound_molecule_e": 0.01}, "reactions": [{"sort": "exchange of its Cl with the face's N–H", "equation": "N–H* + MoCl₅ → N–MoCl₄* + HCl"}, {"sort": "an attack at the S that anchors the inhibitor, with a ligand going to the face's Si", "equation": "[C₃H₄F₃S]* + MoCl₅ → Cl* + [C₃H₄F₃S]MoCl₄", "outcome": "DFT converged a saddle. On the way in between the inhibitors, the potential found no hump that lay above both its own top of the reaction and a level 1.1 eV under the gas.", "doubts": ["Some of these results are doubtful; see the notes after them."], "values": [{"quantity": "energy of the saddle, from the layer and the gas apart", "eV": {"r²SCAN+rVV10": 0.68, "HSE06-D3(BJ)": 0.75, "optB88-vdW": 0.57, "rev-vdW-DF2": 0.81}, "agreement": "The slab's 4 methods with dispersion agree on the sign, and span 0.24 eV, or 35% of r²SCAN+rVV10's value."}, {"quantity": "barrier, from the bound precursor to the saddle", "eV": {"r²SCAN+rVV10": 1.35, "HSE06-D3(BJ)": 1.35, "optB88-vdW": 1.36, "rev-vdW-DF2": 1.33}, "agreement": "The slab's 4 methods with dispersion span 0.03 eV, or 2% of r²SCAN+rVV10's value."}, {"quantity": "reaction energy with all the products on the surface, from the layer and the gas apart", "eV": {"r²SCAN+rVV10": -1.19, "HSE06-D3(BJ)": -1.09, "optB88-vdW": -1.25, "rev-vdW-DF2": -1.0}, "agreement": "The slab's 4 methods with dispersion agree on the sign, and span 0.25 eV, or 21% of r²SCAN+rVV10's value."}, {"quantity": "reaction energy with its last product in the gas, from the layer and the gas apart", "eV": {"r²SCAN+rVV10": -0.39, "HSE06-D3(BJ)": -0.37, "optB88-vdW": -0.22, "rev-vdW-DF2": -0.37}, "agreement": "The slab's 4 methods with dispersion agree on the sign, and span 0.17 eV, or 44% of r²SCAN+rVV10's value."}], "states": [{"state": "the reaction's top", "energy_eV": 0.68, "lengths_Å": {"Mo138–S111": 2.35, "Cl139–Si71": 2.37, "Mo138–Cl139": 2.51, "S111–Si71": 2.62}, "height_of_its_Mo_above_the_undisturbed_layer's_highest_heavy_atom_Å": -1.5, "bonded_neighbours_Å": {"Si71": "N70 1.76, N66 1.77, N58 1.82, Cl139 2.37, S111 2.62", "S111": "C110 1.80, Mo138 2.35, Si71 2.62", "Mo138": "Cl143 2.26, Cl141 2.31, Cl142 2.33, Cl140 2.33, Cl139 2.51, S111 2.35", "Cl139": "Si71 2.37, Mo138 2.51"}, "bader_charges_e": {"Si71": 2.97, "S111": -0.32, "Mo138": 2.0, "Cl139": -0.63}, "moments_muB": {"cell": 1.0, "Mo138": 0.85}, "gap_eV": {"r²SCAN+rVV10": 0.76, "HSE06-D3(BJ)": 1.77}, "dipole_e_Å": -1.15}, {"state": "the products on the surface", "energy_eV": -1.19, "lengths_Å": {"Mo138–S111": 2.23, "Cl139–Si71": 2.06, "Mo138–Cl139": 4.6, "S111–Si71": 4.76}, "height_of_its_Mo_above_the_undisturbed_layer's_highest_heavy_atom_Å": 0.4, "bonded_neighbours_Å": {"Si71": "N66 1.74, N70 1.78, N58 1.79, Cl139 2.06", "S111": "C110 1.83, Mo138 2.23", "Mo138": "S111 2.23, Cl143 2.24, Cl142 2.27, Cl141 2.32, Cl140 2.32", "Cl139": "Si71 2.06"}, "bader_charges_e": {"Si71": 3.13, "S111": -0.2, "Mo138": 1.94, "Cl139": -0.79}, "moments_muB": {"cell": 1.0, "Mo138": 0.79}, "gap_eV": {"r²SCAN+rVV10": 0.53, "HSE06-D3(BJ)": 1.49}, "dipole_e_Å": -0.67}, {"state": "the surface without what leaves", "energy_eV": -0.39, "lengths_Å": {"Cl139–Si71": 2.06}, "bonded_neighbours_Å": {"Si71": "N66 1.75, N70 1.77, N58 1.79, Cl139 2.06", "Cl139": "Si71 2.06"}, "bader_charges_e": {"Si71": 3.13, "Cl139": -0.79}, "gap_eV": {"r²SCAN+rVV10": 4.01, "HSE06-D3(BJ)": 4.93}, "dipole_e_Å": -0.58}], "positions_Å": {"the reaction's top": "N58 -0.23 1.38 12.34; N66 2.17 2.69 12.53; N70 2.35 -0.05 13.32; Si71 1.31 1.36 13.31; C110 -1.61 -0.12 15.57; S111 0.12 0.33 15.41; Mo138 1.11 1.27 17.32; Cl139 2.18 2.31 15.30; Cl140 -0.53 2.92 17.14; Cl141 2.85 -0.25 17.25; Cl142 2.28 2.86 18.56; Cl143 0.22 0.29 19.15"}, "notes_on_the_results": {"doubts": ["Its saddle wasn't followed down to the reactants and the products.", "Its saddle is so flat that the precursor's and the reacting atoms' vibrations show no unstable mode, so it may be only a shoulder."]}}], "not_searched": ["The clean face's reaction MoCl₅ → MoCl₅*, with new covalent bonds wasn't searched here."], "rates": {"celsius": [250, 400, 550], "gas_pressure_Pa": 10, "log10_collisions_with_a_site_per_second": [4.1, 4.1, 4.0], "the_whole_molecule": {"vibrations": "estimated", "entropy_of_adsorption_J_per_mol_K_at_400_C_and_1_bar": -166, "desorption": {"log10_prefactor_per_second_at_400_C": 16.5, "arrhenius_activation_energy_eV_at_400_C": {"r²SCAN+rVV10": 0.52, "optB88-vdW": 0.64}, "log10_rate_constant_per_second": {"r²SCAN+rVV10": [11.5, 12.6, "at once"], "rev-vdW-DF2": [12.9, "at once", "at once"], "optB88-vdW": [10.3, 11.7, 12.6], "HSE06-D3(BJ)": [12.2, "at once", "at once"], "spread": [2.6, null, null]}}, "log10_share_of_sites_taken_if_it_did_not_react": {"r²SCAN+rVV10": [-7.3, -8.5, -9.3], "rev-vdW-DF2": [-8.8, -9.7, -10.2], "optB88-vdW": [-6.2, -7.6, -8.5], "HSE06-D3(BJ)": [-8.0, -9.1, -9.7], "spread": [2.6, 2.1, 1.7]}}, "reactions": [{"equation": "N–H* + MoCl₅ → N–MoCl₄* + HCl"}, {"equation": "[C₃H₄F₃S]* + MoCl₅ → Cl* + [C₃H₄F₃S]MoCl₄, where the inhibitor's group is in square brackets", "vibrations": "estimated", "over_its_transition_state_from_the_bound_molecule": {"log10_prefactor_per_second_at_400_C": 10.7, "arrhenius_activation_energy_eV_at_400_C": {"r²SCAN+rVV10": 1.31, "rev-vdW-DF2": 1.29, "optB88-vdW": 1.32, "HSE06-D3(BJ)": 1.31}, "log10_rate_constant_per_second": {"r²SCAN+rVV10": [-2.0, 0.9, 2.6], "rev-vdW-DF2": [-1.8, 1.0, 2.8], "optB88-vdW": [-2.0, 0.8, 2.6], "HSE06-D3(BJ)": [-1.9, 0.9, 2.7], "spread": [0.2, 0.2, 0.2]}}, "log10_reverse_rate_constant_per_second": {"r²SCAN+rVV10": [-5.4, -1.2, 1.4], "rev-vdW-DF2": [-4.8, -0.8, 1.8], "optB88-vdW": [-4.8, -0.8, 1.7], "HSE06-D3(BJ)": [-5.1, -1.0, 1.6], "spread": [0.6, 0.4, 0.4]}, "desorption_of_its_by_product": {"log10_rate_constant_per_second": {"r²SCAN+rVV10": ["at once", "at once", "at once"], "rev-vdW-DF2": ["at once", "at once", "at once"], "optB88-vdW": [11.6, "at once", "at once"], "HSE06-D3(BJ)": ["at once", "at once", "at once"]}}, "log10_chance_that_a_colliding_molecule_reacts_before_it_leaves": {"r²SCAN+rVV10": [-13.4, -11.8, -10.7], "rev-vdW-DF2": [-14.7, -12.7, -11.5], "optB88-vdW": [-12.3, -10.9, -10.0], "HSE06-D3(BJ)": [-14.1, -12.3, -11.1], "spread": [2.4, 1.8, 1.5]}, "log10_rate_per_site_per_second_if_it_were_the_only_reaction": {"r²SCAN+rVV10": [-9.3, -7.7, -6.6], "rev-vdW-DF2": [-10.5, -8.6, -7.4], "optB88-vdW": [-8.2, -6.8, -5.9], "HSE06-D3(BJ)": [-9.9, -8.2, -7.0], "spread": [2.3, 1.8, 1.5]}}]}}, "on_the_layer_with_one_molecule_missing": {"the_layer_alone": {"room_above_the_roomiest_site_Å": 3.5, "gap_eV": {"r²SCAN+rVV10": 4.13, "HSE06-D3(BJ)": 5.05}, "band_edges_from_the_vacuum_eV": {"r²SCAN+rVV10": {"highest_filled": -5.92, "lowest_empty": -1.79}, "HSE06-D3(BJ)": {"highest_filled": -6.57, "lowest_empty": -1.52}}, "dipole_e_Å": -0.4}, "binding": {"value": {"quantity": "adsorption energy of the whole precursor, which is negative where it binds", "eV": {"r²SCAN+rVV10": -1.09, "HSE06-D3(BJ)": -1.16, "optB88-vdW": -1.23, "rev-vdW-DF2": -0.94}, "agreement": "The slab's 4 methods with dispersion agree on the sign, and span 0.29 eV, or 27% of r²SCAN+rVV10's value."}, "held_by": "bonding of its Mo to the face's N and hydrogen bonding of its Cl to the face's H", "shortest_distances_Å": {"its Cl to the face's H": 2.45, "its Mo to the face's N": 2.43}, "height_of_its_Mo_above_the_undisturbed_layer's_highest_heavy_atom_Å": -1.8, "bader_charge_of_the_bound_molecule_e": -0.29, "notes_on_the_results": {"doubts": ["The search met a form of the layer that lies 0.16 eV below the one that it was given, and its energies count from that."]}}, "reactions": [{"sort": "exchange of its Cl with the face's N–H", "equation": "N–H* + MoCl₅ → N–MoCl₄* + HCl"}, {"sort": "an attack at the S that anchors the inhibitor, with a ligand going to the face's Si", "equation": "[C₃H₄F₃S]* + MoCl₅ → Cl* + [C₃H₄F₃S]MoCl₄", "outcome": "DFT converged a saddle, which in the learned potential leads from the whole precursor to the products. On the way in between the inhibitors, the potential found no hump that lay above both its own top of the reaction and a level 1.1 eV under the gas.", "values": [{"quantity": "energy of the saddle, from the layer and the gas apart", "eV": {"r²SCAN+rVV10": 0.11, "HSE06-D3(BJ)": 0.02, "optB88-vdW": -0.11, "rev-vdW-DF2": 0.12}, "agreement": "The slab's 4 methods with dispersion disagree on the sign, and span 0.23 eV, or 209% of r²SCAN+rVV10's value."}, {"quantity": "barrier, from the bound precursor to the saddle", "eV": {"r²SCAN+rVV10": 1.2, "HSE06-D3(BJ)": 1.18, "optB88-vdW": 1.12, "rev-vdW-DF2": 1.06}, "agreement": "The slab's 4 methods with dispersion span 0.14 eV, or 12% of r²SCAN+rVV10's value."}, {"quantity": "reaction energy with all the products on the surface, from the layer and the gas apart", "eV": {"r²SCAN+rVV10": -1.17, "HSE06-D3(BJ)": -1.27, "optB88-vdW": -1.32, "rev-vdW-DF2": -1.04}, "agreement": "The slab's 4 methods with dispersion agree on the sign, and span 0.28 eV, or 24% of r²SCAN+rVV10's value."}, {"quantity": "reaction energy with its last product in the gas, from the layer and the gas apart", "eV": {"r²SCAN+rVV10": -0.22, "HSE06-D3(BJ)": -0.21, "optB88-vdW": -0.04, "rev-vdW-DF2": -0.21}, "agreement": "The slab's 4 methods with dispersion agree on the sign, and span 0.18 eV, or 82% of r²SCAN+rVV10's value."}], "states": [{"state": "the reaction's top", "energy_eV": 0.11, "lengths_Å": {"Mo130–S114": 2.43, "Cl131–Si71": 2.53, "Mo130–Cl131": 2.47, "S114–Si71": 2.53}, "height_of_its_Mo_above_the_undisturbed_layer's_highest_heavy_atom_Å": -1.0, "bonded_neighbours_Å": {"Si71": "N70 1.76, N66 1.77, N58 1.82, Cl131 2.53, S114 2.53", "S114": "C113 1.81, Mo130 2.43, Si71 2.53", "Mo130": "Cl135 2.27, Cl134 2.28, Cl133 2.31, Cl132 2.34, Cl131 2.47, S114 2.43", "Cl131": "Mo130 2.47, Si71 2.53"}, "bader_charges_e": {"Si71": 2.94, "S114": -0.41, "Mo130": 2.03, "Cl131": -0.57}, "moments_muB": {"cell": 1.0, "Mo130": 0.81}, "gap_eV": {"r²SCAN+rVV10": 0.48, "HSE06-D3(BJ)": 1.3}, "dipole_e_Å": -0.71}, {"state": "the products on the surface", "energy_eV": -1.17, "lengths_Å": {"Mo130–S114": 2.3, "Cl131–Si71": 2.07, "Mo130–Cl131": 4.32, "S114–Si71": 5.0}, "height_of_its_Mo_above_the_undisturbed_layer's_highest_heavy_atom_Å": -0.5, "bonded_neighbours_Å": {"Si71": "N66 1.74, N70 1.77, N58 1.79, Cl131 2.07", "S114": "C113 1.82, Mo130 2.30", "Mo130": "Cl135 2.20, Cl133 2.27, Cl132 2.29, Cl134 2.34, S114 2.30", "Cl131": "Si71 2.07"}, "bader_charges_e": {"Si71": 3.13, "S114": -0.21, "Mo130": 1.95, "Cl131": -0.79}, "moments_muB": {"cell": 1.0, "Mo130": 0.85}, "gap_eV": {"r²SCAN+rVV10": 0.41, "HSE06-D3(BJ)": 1.23}, "dipole_e_Å": -0.18}, {"state": "the surface without what leaves", "energy_eV": -0.22, "lengths_Å": {"Cl131–Si71": 2.06}, "bonded_neighbours_Å": {"Si71": "N66 1.74, N70 1.77, N58 1.79, Cl131 2.06", "Cl131": "Si71 2.06"}, "bader_charges_e": {"Si71": 3.13, "Cl131": -0.8}, "gap_eV": {"r²SCAN+rVV10": 4.11, "HSE06-D3(BJ)": 5.01}, "dipole_e_Å": -0.36}], "notes_on_the_results": {"doubts": ["The search met a form of the layer that lies 0.16 eV below the one that it was given, and its energies count from that."]}}], "not_searched": ["The clean face's reaction MoCl₅ → MoCl₅*, with new covalent bonds wasn't searched here."], "rates": {"celsius": [250, 400, 550], "gas_pressure_Pa": 10, "log10_collisions_with_a_site_per_second": [4.1, 4.1, 4.0], "the_whole_molecule": {"vibrations": "estimated", "entropy_of_adsorption_J_per_mol_K_at_400_C_and_1_bar": -199, "desorption": {"log10_prefactor_per_second_at_400_C": 18.3, "arrhenius_activation_energy_eV_at_400_C": {"r²SCAN+rVV10": 1.01, "rev-vdW-DF2": 0.86, "optB88-vdW": 1.15, "HSE06-D3(BJ)": 1.08}, "log10_rate_constant_per_second": {"r²SCAN+rVV10": [8.5, 10.7, 12.1], "rev-vdW-DF2": [10.0, 11.9, 13.0], "optB88-vdW": [7.2, 9.7, 11.2], "HSE06-D3(BJ)": [7.9, 10.2, 11.7], "spread": [2.8, 2.2, 1.8]}}, "log10_share_of_sites_taken_if_it_did_not_react": {"r²SCAN+rVV10": [-4.4, -6.6, -8.0], "rev-vdW-DF2": [-5.8, -7.8, -9.0], "optB88-vdW": [-3.1, -5.6, -7.2], "HSE06-D3(BJ)": [-3.7, -6.1, -7.6], "spread": [2.7, 2.2, 1.8]}}, "reactions": [{"equation": "N–H* + MoCl₅ → N–MoCl₄* + HCl"}, {"equation": "[C₃H₄F₃S]* + MoCl₅ → Cl* + [C₃H₄F₃S]MoCl₄, where the inhibitor's group is in square brackets", "vibrations": "calculated and estimated", "over_its_transition_state_from_the_bound_molecule": {"log10_prefactor_per_second_at_400_C": 13.2, "log10_rate_constant_per_second": {"r²SCAN+rVV10": [1.1, 3.8, 5.5], "rev-vdW-DF2": [2.5, 4.9, 6.4], "optB88-vdW": [1.9, 4.4, 6.0], "HSE06-D3(BJ)": [1.3, 4.0, 5.6], "spread": [1.4, 1.1, 0.9]}}, "log10_rate_per_site_per_second_if_it_were_the_only_reaction": {"r²SCAN+rVV10": [-3.3, -2.8, -2.5], "rev-vdW-DF2": [-3.4, -2.9, -2.6], "optB88-vdW": [-1.2, -1.2, -1.2], "HSE06-D3(BJ)": [-2.4, -2.2, -2.0], "spread": [2.2, 1.7, 1.4]}}]}}, "run_times": ["annealing of the layer with the learned potential PET-MAD and D3(BJ), 2 runs (129 to 137 atoms): 436 to 1,439 s each on 16 vCPUs (AMD EPYC, Intel Xeon).", "search for the precursor's poses on the layer with the learned potential PET-MAD and D3(BJ), 2 runs (135 to 143 atoms): 702 to 1,194 s each on 16 vCPUs (AMD EPYC, Intel Xeon).", "search for the precursor's reaction in the layer with the learned potential PET-MAD and D3(BJ), 4 runs (135 to 143 atoms): 2,791 to 4,377 s each on 16 vCPUs (AMD EPYC, Intel Xeon).", "r²SCAN+rVV10 relaxation of a molecule in the DFT code, with the learned potential PET-MAD choosing the steps, 2 runs (2 to 6 atoms): 24 to 93 s each on 8 vCPUs (AMD EPYC).", "r²SCAN+rVV10 single point of a molecule in the DFT code, with a search for lower electronic states, 2 runs (2 to 6 atoms): 28 to 97 s each on 8 vCPUs (AMD EPYC).", "r²SCAN+rVV10 relaxation, with the learned potential PET-MAD choosing the steps, 23 runs (119 to 143 atoms): 34 to 887 s each on 16 vCPUs (AMD EPYC, Intel Xeon).", "anneals by molecular dynamics, and relaxations with a learned potential, and not DFT, 6 runs (135 to 143 atoms): 101 to 211 s each on one shared H100.", "r²SCAN+rVV10 single point, with a search for lower electronic states, 14 runs (119 to 143 atoms): 49 to 476 s each on 16 vCPUs (AMD EPYC, Intel Xeon).", "r²SCAN+rVV10 search for a saddle in the DFT code, with the learned potential PET-MAD choosing the steps, 7 runs (135 to 143 atoms): 273 to 2,635 s each on 16 vCPUs (AMD EPYC, Intel Xeon).", "r²SCAN+rVV10 relaxation of a molecule in the DFT code, with the learned potential PET-MAD choosing the steps, 2 runs (16 atoms): 128 to 240 s each on 16 vCPUs (Intel Xeon).", "r²SCAN+rVV10 single point of a molecule in the DFT code, with a search for lower electronic states, 2 runs (16 atoms): 48 to 52 s each on 16 vCPUs (AMD EPYC).", "rev-vdW-DF2 single point, with a search for lower electronic states, 2 runs (129 to 137 atoms): 70 to 139 s each on 16 vCPUs (Intel Xeon).", "optB88-vdW single point, with a search for lower electronic states, 2 runs (129 to 137 atoms): 140 to 142 s each on 16 vCPUs (Intel Xeon).", "HSE06-D3(BJ) single point, with a search for lower electronic states, 2 runs (129 to 137 atoms): 168 to 188 s each on 16 vCPUs (AMD EPYC).", "rev-vdW-DF2 single point of a molecule in the DFT code, with a search for lower electronic states, 2 runs (2 to 6 atoms): 21 to 44 s each on 8 vCPUs (AMD EPYC, Intel Xeon).", "optB88-vdW single point of a molecule in the DFT code, with a search for lower electronic states, 2 runs (2 to 6 atoms): 24 to 38 s each on 8 vCPUs (AMD EPYC).", "HSE06-D3(BJ) single point of a molecule in the DFT code, with a search for lower electronic states (6 atoms): 21 s on one H100.", "HSE06-D3(BJ) single point of a molecule in the DFT code, with a search for lower electronic states (2 atoms): 23 s on 8 vCPUs (AMD EPYC).", "rev-vdW-DF2 single point of a molecule in the DFT code, with a search for lower electronic states, 2 runs (16 atoms): 114 to 122 s each on 16 vCPUs (Intel Xeon).", "optB88-vdW single point of a molecule in the DFT code, with a search for lower electronic states, 2 runs (16 atoms): 117 to 166 s each on 16 vCPUs (Intel Xeon).", "HSE06-D3(BJ) single point of a molecule in the DFT code, with a search for lower electronic states, 2 runs (16 atoms): 163 to 241 s each on 16 vCPUs (Intel Xeon).", "rev-vdW-DF2 single points on 6 structures in the DFT code, with a search for lower electronic states, 2 runs (135 to 143 atoms): 766 to 816 s each on 16 vCPUs (Intel Xeon).", "optB88-vdW single points on 6 structures in the DFT code, with a search for lower electronic states, 2 runs (135 to 143 atoms): 915 to 993 s each on 16 vCPUs (Intel Xeon).", "HSE06-D3(BJ) single points on 6 structures in the DFT code, with a search for lower electronic states, 2 runs (135 to 143 atoms): 3,702 to 3,915 s each on 16 vCPUs (Intel Xeon).", "r²SCAN+rVV10 force constants by finite differences in the DFT code, 5 runs (129 to 143 atoms): 162 to 2,383 s each on 16 vCPUs (Intel Xeon).", "r²SCAN+rVV10 force constants by finite differences in the DFT code (6 atoms): 940 s on 8 vCPUs (Intel Xeon)."]}